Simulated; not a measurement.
{"material": "amorphous B₃₆H₂₉Si₂₈N₇ at 1.835 g/cm³", "family": "covalent amorphous films", "design": {"base": "B", "second": "H", "second_percent": 29, "third": "N", "third_percent": 7, "fourth": "Si", "fourth_percent": 28, "packing": 82}, "nominal_atomic_percent": {"B": 36.0, "H": 29.0, "N": 7.0, "Si": 28.0}, "method": "One cell of this glass, which learned potentials quenched from the melt and DFT then relaxed. One cell's values scatter about the glass's. Springs hindered gas molecules from forming while it was hot, and where there is Si they also hinder any O from bonding to C or H. The density is an input. So fast a quench leaves far more dangling bonds than a real film has, and the composition may really crystallise or unmix. VASP then calculated the cells in r²SCAN+rVV10 at one k-point, without spin. A cell counts as relaxed if no force is over 0.15 eV/Å. A learned potential proposes how the ions follow a strain or a field, and directions in which it slides are pinned. That can leave one cell's modulus a fifth too high. The moduli are Voigt's averages, an upper bound. Neighbours are counted within 0.4 Å of the sum of their covalent radii but not across four-membered rings, and their means are over the atoms other than hydrogen. The mean bond length averages each kind of bond's median, and leaves out bonds to hydrogen. The formation energy is from the elements' crystals and molecules, whose runs had their own cutoff and k-meshes, with no correction. The electrons' responses are plain r²SCAN's. The spectrum is of independent electrons on a finer mesh, with the empty bands raised by HSE06's shift. The index is at 633 nm, from ε∞ in a finite field, with that spectrum's dispersion. A defect's absorption can pull a cell's index below √ε∞.", "check_against_measurements": {"summary": "Against measurements on deposited films, at their measured densities, this method's mean error, and its root-mean-square error in a change, were: Young's modulus 15% high and 31% (9 cases, and 4 with no value); index 31% high and 76% (10 cases, and 7 with no value); dielectric constant κ 4% low and 23% (13 cases, and 1 with no value). Over amorphous materials of all sorts, they were 1% high and 2% for 50 bond lengths, and 1% high and 13% for 53 coordination numbers. The index did no better than predicting no change. No formation energy or thermal conductivity was compared.", "properties": {"Young's modulus": {"bar": "missed, with an error in a change of 31%, against a bar of 22% and 143% for predicting no change", "least_change_taken_as_resolved": "37%"}, "dielectric constant κ": {"bar": "missed, with an error in a change of 23%, against a bar of 15% and 40% for predicting no change", "least_change_taken_as_resolved": "27%"}, "mean bond length": {"bar": "missed, with an error in a change of 2.7% among films, against a bar of 2% and 22% for predicting no change", "least_change_taken_as_resolved": "4%"}, "mean coordination number": {"bar": "missed, with an error in a change of 13% (15% among films), against a bar of 10% and 69% for predicting no change", "least_change_taken_as_resolved": "17%"}}, "failed": {"refractive index": "an error in a change of 76%, against a bar of 3.5% and 18% for predicting no change"}}, "atoms_in_the_cell": {"B": 45, "H": 36, "N": 9, "Si": 35}, "density_g_per_cm3": 1.835, "youngs_modulus_gpa": 72.299, "mean_coordination": 4.82, "mean_bond_length_angstrom": 1.932, "formation_energy_ev_per_atom": -0.019, "pressure_gpa": 1.22, "bulk_modulus_gpa": 48.588, "shear_modulus_gpa": 28.873, "hse06_gap_between_levels_at_gamma_ev": 0.602, "failures": ["It gave no response to a field. Its ε∞ was very uneven or far too large, as a level in the gap can make it, and is left out."], "structure_from_the_learned_potential": {"cubic_cell_side_angstrom": 11.387, "positions_angstrom": {"B": [[9.658, 0.729, 1.716], [4.583, 10.823, 3.315], [5.771, 7.041, 9.636], [4.085, 6.491, 9.517], [9.528, 3.741, 6.067], [8.684, 10.747, 2.319], [3.169, 7.83, 8.888], [6.83, 8.528, 9.616], [3.91, 10.533, 9.049], [10.846, 1.081, 2.945], [4.048, 9.056, 7.909], [2.597, 1.92, 0.155], [11.328, 4.084, 8.336], [9.782, 9.406, 2.327], [11.336, 10.065, 1.863], [11.034, 9.623, 3.61], [9.275, 0.564, 3.426], [11.108, 4.208, 6.591], [3.15, 7.559, 10.547], [9.852, 10.56, 1.037], [9.382, 2.046, 6.442], [8.633, 3.254, 7.504], [4.535, 10.201, 10.734], [11.066, 2.353, 8.663], [6.382, 9.964, 10.5], [5.864, 8.286, 11.066], [4.69, 6.966, 11.076], [5.493, 11.076, 9.508], [9.471, 1.862, 8.172], [10.648, 11.268, 4.224], [0.624, 11.124, 3.212], [3.132, 9.236, 10.053], [5.238, 10.36, 7.942], [9.321, 10.166, 3.839], [4.112, 8.571, 0.124], [10.944, 2.679, 5.796], [0.63, 2.855, 7.219], [4.646, 7.385, 8.143], [4.383, 2.05, 1.955], [0.734, 10.585, 4.761], [5.917, 8.668, 7.974], [6.711, 10.036, 8.79], [9.754, 4.628, 7.576], [10.893, 1.493, 7.149], [9.714, 3.469, 8.885]], "H": [[6.5, 8.325, 6.994], [10.485, 9.168, 8.853], [4.462, 4.474, 7.186], [4.578, 2.477, 11.302], [3.441, 9.157, 6.879], [8.671, 9.967, 6.613], [1.428, 10.208, 5.645], [3.071, 1.855, 5.65], [0.091, 1.728, 9.577], [11.129, 11.278, 5.428], [6.502, 6.112, 9.579], [7.638, 6.287, 8.22], [0.13, 5.113, 5.803], [5.254, 11.016, 6.946], [9.656, 10.225, 11.299], [8.076, 1.557, 10.675], [3.822, 5.346, 9.345], [7.733, 10.464, 8.369], [2.056, 7.166, 10.995], [9.287, 3.761, 9.947], [7.946, 8.134, 9.717], [2.038, 9.664, 10.22], [1.607, 2.249, 9.735], [5.69, 0.852, 9.686], [9.009, 4.277, 5.147], [7.144, 10.474, 11.255], [3.064, 11.333, 8.8], [8.637, 1.324, 5.847], [7.452, 3.421, 7.569], [4.257, 10.974, 0.203], [11.31, 0.383, 7.155], [8.926, 0.983, 8.754], [2.073, 7.617, 8.319], [1.81, 2.778, 7.163], [4.62, 6.726, 7.156], [0.951, 0.733, 0.362]], "N": [[1.907, 0.803, 0.707], [0.934, 4.983, 9.102], [5.225, 3.128, 5.023], [3.503, 2.22, 3.086], [1.152, 9.615, 1.11], [4.758, 0.208, 4.478], [3.913, 2.243, 0.636], [2.06, 2.766, 10.482], [3.527, 10.267, 2.565]], "Si": [[2.085, 6.968, 2.741], [10.23, 4.413, 2.79], [10.48, 7.071, 11.309], [6.654, 3.627, 4.119], [10.386, 7.692, 9.004], [4.687, 4.653, 5.735], [6.417, 5.95, 4.806], [8.628, 4.109, 1.089], [9.686, 6.5, 3.586], [7.677, 1.538, 4.041], [2.472, 4.976, 1.349], [6.662, 10.468, 2.251], [3.788, 8.546, 2.123], [8.325, 7.134, 5.425], [6.848, 8.234, 1.447], [8.957, 6.436, 7.601], [0.239, 7.679, 4.108], [2.054, 10.909, 1.87], [4.731, 5.645, 1.214], [1.065, 7.947, 0.838], [10.747, 4.849, 0.513], [1.33, 4.304, 10.687], [8.144, 9.492, 5.314], [1.176, 6.36, 5.892], [0.085, 2.735, 3.804], [5.494, 7.089, 2.924], [0.883, 6.494, 8.28], [6.454, 11.032, 4.616], [6.372, 1.492, 1.995], [9.093, 7.695, 1.68], [2.214, 3.456, 3.131], [8.362, 1.876, 0.706], [6.43, 4.14, 1.779], [2.778, 5.322, 4.544], [4.144, 1.828, 4.654]]}}, "structure_relaxed_by_dft": {"cubic_cell_side_angstrom": 11.387, "positions_angstrom": {"B": [[9.593, 0.771, 1.701], [4.649, 10.81, 3.303], [5.738, 7.049, 9.517], [4.064, 6.462, 9.488], [9.557, 3.801, 6.062], [8.694, 10.77, 2.333], [3.125, 7.87, 8.876], [6.831, 8.513, 9.638], [3.846, 10.42, 8.998], [10.85, 1.084, 2.904], [4.048, 8.981, 7.797], [2.613, 1.903, 0.18], [11.357, 4.103, 8.344], [9.821, 9.446, 2.333], [0.01, 10.063, 1.935], [11.047, 9.656, 3.653], [9.268, 0.623, 3.417], [11.156, 4.259, 6.583], [3.115, 7.529, 10.546], [9.934, 10.617, 1.056], [9.392, 2.104, 6.42], [8.648, 3.311, 7.484], [4.506, 10.148, 10.717], [11.074, 2.376, 8.648], [6.348, 9.941, 10.488], [5.865, 8.274, 11.079], [4.689, 6.948, 11.037], [5.44, 11.018, 9.488], [9.468, 1.906, 8.154], [10.646, 11.336, 4.225], [0.63, 11.146, 3.205], [3.083, 9.204, 10.145], [5.191, 10.286, 7.923], [9.349, 10.203, 3.867], [4.117, 8.522, 0.136], [10.964, 2.713, 5.786], [0.656, 2.873, 7.212], [4.568, 7.332, 8.092], [4.405, 2.069, 1.973], [0.741, 10.663, 4.774], [5.913, 8.545, 8.024], [6.68, 9.982, 8.76], [9.793, 4.677, 7.581], [10.893, 1.527, 7.13], [9.727, 3.508, 8.874]], "H": [[6.523, 8.177, 7.068], [10.604, 9.198, 8.852], [4.363, 4.442, 7.166], [4.577, 2.518, 11.307], [3.51, 9.065, 6.727], [8.73, 9.942, 6.644], [1.439, 10.353, 5.677], [3.048, 1.818, 5.668], [0.081, 1.729, 9.559], [11.105, 11.387, 5.417], [6.46, 6.109, 9.431], [7.682, 6.346, 8.25], [0.048, 5.12, 5.659], [5.199, 10.951, 6.933], [9.804, 10.271, 11.305], [7.991, 1.753, 10.692], [3.789, 5.315, 9.321], [7.684, 10.43, 8.322], [2.039, 7.077, 10.975], [9.286, 3.782, 9.937], [7.953, 8.127, 9.762], [2.007, 9.657, 10.355], [1.488, 2.182, 9.849], [5.62, 0.8, 9.636], [9.044, 4.347, 5.138], [7.12, 10.474, 11.225], [2.979, 11.193, 8.728], [8.665, 1.351, 5.845], [7.467, 3.482, 7.541], [4.215, 10.953, 0.158], [11.276, 0.403, 7.114], [8.905, 1.025, 8.718], [2.015, 7.725, 8.307], [1.84, 2.77, 7.166], [4.5, 6.687, 7.091], [0.986, 0.696, 0.408]], "N": [[1.959, 0.755, 0.718], [0.97, 4.988, 9.146], [5.217, 3.115, 5.021], [3.498, 2.194, 3.094], [1.175, 9.555, 1.179], [4.794, 0.196, 4.481], [3.927, 2.262, 0.654], [2.024, 2.723, 10.525], [3.569, 10.221, 2.589]], "Si": [[2.119, 6.956, 2.749], [10.304, 4.478, 2.8], [10.458, 7.074, 11.297], [6.636, 3.627, 4.091], [10.408, 7.732, 9.012], [4.667, 4.637, 5.728], [6.419, 5.925, 4.811], [8.631, 4.187, 1.202], [9.736, 6.546, 3.623], [7.697, 1.584, 4.068], [2.507, 4.962, 1.361], [6.666, 10.436, 2.249], [3.809, 8.49, 2.149], [8.322, 7.147, 5.42], [6.861, 8.203, 1.458], [8.991, 6.481, 7.602], [0.289, 7.731, 4.16], [2.104, 10.876, 1.897], [4.756, 5.607, 1.169], [1.024, 7.898, 0.869], [10.723, 4.85, 0.484], [1.336, 4.282, 10.729], [8.17, 9.509, 5.334], [1.143, 6.293, 5.933], [0.087, 2.734, 3.794], [5.517, 7.023, 2.91], [0.868, 6.475, 8.314], [6.502, 11.087, 4.63], [6.362, 1.454, 2.036], [9.111, 7.721, 1.706], [2.209, 3.434, 3.134], [8.322, 1.962, 0.737], [6.409, 4.055, 1.725], [2.748, 5.311, 4.543], [4.131, 1.806, 4.671]]}}, "run_times": ["melt and quenches on learned NEPs in LAMMPS, and an anneal on PET-MAD-S 1.6, 6 runs (125 atoms): 6,058 to 9,305 s each on 4 vCPUs (AMD EPYC).", "r²SCAN+rVV10 relaxation in VASP, 6 runs (125 atoms): 591 to 1,704 s each on 16 vCPUs (AMD EPYC, Intel Xeon).", "r²SCAN response to a field in VASP, 4 runs (125 atoms): 1,453 to 2,089 s each on 16 vCPUs (AMD EPYC, Intel Xeon).", "r²SCAN response to a field in VASP (again, by damped steps, as the Born charges had missed their sum rule), 2 runs (125 atoms): 6,095 to 10,721 s each on 16 vCPUs (AMD EPYC).", "r²SCAN+rVV10 force constants in VASP, 4 runs (125 atoms): 660 to 1,302 s each on 16 vCPUs (AMD EPYC, Intel Xeon).", "r²SCAN+rVV10 elastic constants in VASP, 6 runs (125 atoms): 648 to 1,901 s each on 16 vCPUs (AMD EPYC, Intel Xeon).", "HSE06 levels in VASP, 4 runs (125 atoms): 99 to 121 s each on 16 vCPUs (AMD EPYC, Intel Xeon).", "r²SCAN optical spectrum in VASP, 4 runs (125 atoms): 362 to 688 s each on 16 vCPUs (AMD EPYC, Intel Xeon)."]}